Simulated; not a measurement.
{"formula": "La2SeS2", "space_group": "P-3m1", "property": "infrared spectrum", "method": {"name": "r²SCAN+rVV10, from the harmonic vibrations at Γ and the Born charges, with the response to a field in r²SCAN", "program": "dft", "known_error": "In our tests of r²SCAN on 200 measured infrared and Raman lines of 41 crystals, half of the frequencies were within 1.6% and nine in ten within 7%, soft ones worst, but no intensity was compared with a measurement."}, "notes": ["By symmetry, the optical modes are 2A1g + 2Eg, seen in Raman spectra alone; and 2A2u + 2Eu, seen in infrared spectra alone.", "Only a few kinds of bond are examined in naming a mode's motion, so it may also stretch others.", "The lines are at their harmonic, transverse frequencies. Stability away from Γ wasn't calculated. Intensities are areas, averaged over directions and for a mole of the formula as it's written. A relative one has the largest as 100, and is null where symmetry forbids the line. Brackets give the direction of the field that is absorbed. Only the main shares of the kinetic energy are given.", "The remaining notes are on the crystal's structure and ground state.", "The gap in r²SCAN+rVV10 is typically 20 to 30% too narrow, by our tests."], "caution": "The crystal's structure or ground state is in some doubt; see the notes after the results.", "values": {"infrared_active_lines": 4, "strongest_line_cm-1": 240, "its_intensity_km_per_mol": 1316, "total_intensity_km_per_mol": 2343, "highest_polar_longitudinal_frequency_cm-1": 316, "lines": [{"frequency_cm-1": 79, "symmetry": "Eg", "relative_intensity": null, "raman_active": true, "kinetic_energy": "La 92%"}, {"frequency_cm-1": 108, "symmetry": "Eu (⊥ c)", "relative_intensity": 29, "raman_active": false, "kinetic_energy": "Se 80%, La 19%"}, {"frequency_cm-1": 125, "symmetry": "A2u (∥ c)", "relative_intensity": 21, "raman_active": false, "kinetic_energy": "Se 73%, La 26%"}, {"frequency_cm-1": 136, "symmetry": "A1g", "relative_intensity": null, "raman_active": true, "kinetic_energy": "La 99%"}, {"frequency_cm-1": 226, "symmetry": "A2u (∥ c)", "relative_intensity": 28, "raman_active": false, "kinetic_energy": "S 83%", "motion": "stretches La–S"}, {"frequency_cm-1": 238, "symmetry": "A1g", "relative_intensity": null, "raman_active": true, "kinetic_energy": "S 99%", "motion": "stretches La–S"}, {"frequency_cm-1": 240, "symmetry": "Eu (⊥ c)", "relative_intensity": 100, "raman_active": false, "kinetic_energy": "S 84%, La 15%", "motion": "stretches La–S"}, {"frequency_cm-1": 264, "symmetry": "Eg", "relative_intensity": null, "raman_active": true, "kinetic_energy": "S 92%", "motion": "stretches La–S"}]}, "structure": {"cell": {"a": 4.666, "c": 7.375}, "sites": [["La", "2d", "1/3", "2/3", 0.2494], ["Se", "1a", 0, 0, 0], ["S", "2d", "1/3", "2/3", 0.6429]], "relaxed_in": "r²SCAN+rVV10", "starting_structure": "a calculated one, made by putting other elements into a structure from the Materials Project or the Crystallography Open Database and relaxing it with the learned potential PET-OMat"}, "ground_state": {"method": "r²SCAN+rVV10", "program": "dft", "energy_above_hull_meV_per_atom": 34, "magnetic_order": "none"}, "notes_on_the_results": {"notes": ["The Born charges, as means over directions and each element's atoms, are 4.08 for La, −2.68 for Se and −2.74 for S.", "The remaining notes are on the crystal's structure and ground state.", "The crystal lies 34 meV per atom above another structure of this formula, one from our own calculations in space group Pnma."]}, "run_times": {"this_property": ["r²SCAN+rVV10 finite-difference Γ-point phonons with their ground state (5 atoms, 144 k-points): 18 s on 16 vCPUs (Intel Xeon).", "r²SCAN DFPT permittivity and Born charges with their ground state (5 atoms, 144 k-points, further k-points of its own for the field's response): 17 s on 4 vCPUs (AMD EPYC).", "Together these used 5.9 vCPU-minutes."]}}